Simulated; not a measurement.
{"series": "Guests making the same hops into vacancies of amorphous Ru₇₀Ta₃₀, in which only the guest changes", "guest": "B", "host": "amorphous Ru₇₀Ta₃₀", "what": "One B atom on a site of Ru, hopping into a vacancy of that site's element beside it. A real glass needn't diffuse by vacancies, which can close up, above all when it's warm.", "method": "Plane-wave PAW DFT in our DFT code, in neutral cells at the host's own lattice, with a Gaussian smearing of 0.1 eV and no vibrational terms. r²SCAN relaxed the atoms to about 0.025 eV/Å, and ran climbing-image elastic bands to 0.06, at the one k-point (¼, ¼, ¼) and without the program's default test that a top has only one unstable direction. Its energies are single points with a search for lower electronic states, on a shifted 2×2×2 mesh, with a smooth cutoff centred on 510 eV, and are extrapolated to no smearing. PBEsol and RPBE have the same structures, scaled to the host's volume in that functional, with no relaxation or search of their own, so a very low barrier can come out negative. They start from r²SCAN's state, or for a foreign guest from V to Ni afresh, with a moment on it.", "search": "The learned potential PET-MAD-S 1.6 tried 24 random vacancies, each with up to three of its nearest like atoms. 16 stayed open at both ends of a hop with a barrier, and each took its easiest such hop. r²SCAN ran 12 of them for the host's own atom, and these are among those that it confirmed. So they aren't a fair sample of all its sites, and probably favour that atom over a guest. A guest starts from that atom's band. The potential also relaxed three bowed paths for it, and r²SCAN ran the lowest that went another way, if that was about as low. Other neighbours' hops, and the vacancy's way back round the guest, weren't tried.", "definitions": "The substitution energy is that of exchanging a host atom for the guest, with both elements as reservoirs. It and the binding count from any lower state to which the host relaxed once its atom was put back (host_settled_by_eV). A vacancy's formation energy is against its own element too. The binding is positive where the guest makes the vacancy cheaper to form. The barrier is the path's top over its start. The activation over the host's own atom is the guest's barrier, less that atom's on the same hop and less the binding. An element's reference is its crystal, relaxed in each functional: α-rhombohedral B; hexagonal close-packed Ru. A rate is (kT/h) exp(−barrier/kT), with that prefactor assumed, for a guest that is already at the start. It ignores the hop back, and so is no rate of diffusion. Neighbours lie within 0.45 Å of the sum of the two covalent radii. Charges and volumes are Bader's, and are null where the program warned of unstable basins at or beside the guest, and for Be, whose charges proved erratic. Moments are Hirshfeld's, and in a host that is otherwise no magnet a small one on the cell alone may be an artefact. atoms_near lists those within 3.6 Å of the guest, by their x, y and z from it in Å. band is at the one k-point, and gives each image's distance of the guest from its start in Å, and its energy in eV. Of the other bands, an unfinished one was usually stopped as too high, so its top is no saddle, and one to no well ends under 0.05 eV below its top. band's_warnings are the program's own codes. estimated_change_at_a_relaxed_volume_eV comes from the pressures and the bulk modulus, and isn't included in any value.", "lab_check": "This missed its check. In 14 cases in glasses of metals alone, changes between guests in the main method's mean activation over the host's own atom were set against those in measured activation energies of diffusion (Hahn et al., 1987; Dörner and Mehrer, 1991; Sharma et al., 1994; Faupel et al., 2003). They were off by a mean of 0.28 eV, or 99% of their measured size, and 3 of the 6 over 0.3 eV had the right sign. No barrier, binding, substitution energy or vacancy's energy was checked by itself.", "known_errors": "Sites differ, and one guest's barriers in one host scatter by a median 60% of their mean. A missed path leaves a barrier too high. Twice as many bowed paths from another seed moved 48 barriers by a mean of 0.000 eV (0.0% of their mean size). Going from the one k-point to the mesh moved 1309 barriers of voids and vacancies by a mean of 0.05 eV (5% of their mean size), and a 3×3×3 mesh then moved 16 voids' barriers by a mean of 0.02 eV (1% of their mean size). VASP's r²SCAN, on the same structures, differed from 23 barriers by a mean of 0.005 eV (0.5% of their mean size). The test of a top's order left 13 voids' barriers unchanged, 12 of them in metallic glasses. Three more, in trial cells of nitrides, gave no comparison, as the repeat found a lower start. No larger cell was tried.", "the_host": {"cells": "3 periodic cells with no surface, chosen from four or five for a low energy and no strong Bragg peak, though so small a cell can be partly ordered or demixed. Learned potentials quenched them from the melt (NEP89, under 1 GPa, at about 100 K/ps; PET-MAD-S 1.6 at about 60 K/ps). The learned PET-MAD-S 1.6 annealed each briefly and kept whichever of 460 or more local disturbances, swaps of unlike atoms among them, lowered it, and r²SCAN relaxed it to about zero stress. Such a glass can still settle further, and a deposited film can be more porous, less pure or crystalline.", "atoms_in_a_cell": {"Ru": 70, "Ta": 30}, "in_r²SCAN_without_spin": {"density_g_cm3": 13.65, "one_cell's_rough_bulk_modulus_GPa": 280, "states_at_the_Fermi_level_per_eV_and_atom": 0.82, "mean_Bader_charges_e": {"Ru": -0.55, "Ta": 1.28}}}, "over_the_hops": {"on_Ru_sites": {"substitution_energy_eV": {"count": 4, "mean": {"r²SCAN": -0.01, "PBEsol": -0.08, "RPBE": 0.0}, "r²SCAN's_range": [-0.46, 0.38], "r²SCAN's_standard_error": 0.17, "methods'_agreement_beyond_0.05_eV": {"on_each_member's_sign": {"agree": 2, "disagree": 0, "too_close_to_tell": 2}, "on_each_pair's_order": {"agree": 6, "disagree": 0}}}, "binding_to_the_vacancy_eV": {"count": 3, "mean": {"r²SCAN": 0.54, "PBEsol": 0.6, "RPBE": 0.52}, "r²SCAN's_range": [0.0, 0.92], "r²SCAN's_standard_error": 0.28, "methods'_agreement_beyond_0.05_eV": {"on_each_member's_sign": {"agree": 2, "disagree": 0, "too_close_to_tell": 1}, "on_each_pair's_order": {"agree": 3, "disagree": 0}}}, "barrier_eV": {"count": 4, "mean": {"r²SCAN": 0.62, "PBEsol": 0.6, "RPBE": 0.59}, "r²SCAN's_range": [0.19, 0.85], "r²SCAN's_standard_error": 0.15, "methods'_agreement_beyond_0.05_eV": {"on_each_member's_sign": {"agree": 4, "disagree": 0}, "on_each_pair's_order": {"agree": 6, "disagree": 0}}}, "activation_over_the_host's_own_atom_eV": {"count": 3, "mean": {"r²SCAN": -0.39, "PBEsol": -0.36, "RPBE": -0.31}, "r²SCAN's_range": [-0.96, 0.03], "r²SCAN's_standard_error": 0.29, "methods'_agreement_beyond_0.05_eV": {"on_each_member's_sign": {"agree": 2, "disagree": 0, "too_close_to_tell": 1}, "on_each_pair's_order": {"agree": 3, "disagree": 0}}}}}, "hops": [{"hop": 1, "cell": 1, "between_sites_of": "Ru", "no_binding": "The guest's places with and without the vacancy are 1.2 Å apart, so the difference between two sites might count as binding.", "doubts": ["At the start, the guest lies over 1 Å from its place in the hop of the host's own atom."], "barrier_eV": {"r²SCAN": 0.19, "PBEsol": 0.2, "RPBE": 0.19}, "end_over_start_eV": {"r²SCAN": -0.44, "PBEsol": -0.54, "RPBE": -0.36}, "substitution_energy_eV": {"r²SCAN": 0.05, "PBEsol": 0.03, "RPBE": 0.09}, "barrier_of_the_host's_own_atom_eV": {"r²SCAN": 0.1, "PBEsol": 0.12, "RPBE": 0.08}, "vacancy's_formation_energy_with_no_guest_eV": {"r²SCAN": 2.26, "PBEsol": 2.39, "RPBE": 2.13}, "log10_of_the_hop's_rate_per_s": {"100 °C": {"r²SCAN": 10.3, "PBEsol": 10.2, "RPBE": 10.3, "spread": 0.1}, "400 °C": {"r²SCAN": 11.7, "PBEsol": 11.7, "RPBE": 11.7, "spread": 0.0}}, "in_r²SCAN": {"with_no_vacancy": {"distance_from_the_site_Å": 0.3, "neighbours": {"Ru": {"count": 6, "shortest_Å": 2.15, "mean_Å": 2.38}, "Ta": {"count": 3, "shortest_Å": 2.47, "mean_Å": 2.6}}, "charge_e": -0.51, "volume_Å³": 9.2, "moment_μB": 0.0}, "at_the_start": {"neighbours": {"Ru": {"count": 4, "shortest_Å": 2.03, "mean_Å": 2.24}, "Ta": {"count": 3, "shortest_Å": 2.34, "mean_Å": 2.39}}, "charge_e": -0.62, "volume_Å³": 9.0, "moment_μB": 0.0, "atoms_near": "Ru 1.98 0.34 0.32; Ru -1.78 0.64 -0.95; Ru -0.43 1.85 1.01; Ta -1.29 -0.82 1.77; Ta 0.38 -0.17 -2.31; Ta 0.97 -2.28 -0.18; Ru -1.36 -1.98 -1.12; Ru 0.06 2.66 -1.75; Ru 2.71 -1.28 -1.83"}, "at_the_top": {"neighbours": {"Ru": {"count": 4, "shortest_Å": 2.01, "mean_Å": 2.12}, "Ta": {"count": 3, "shortest_Å": 2.35, "mean_Å": 2.71}}, "charge_e": -0.29, "volume_Å³": 8.4, "moment_μB": 0.0, "atoms_near": "Ru 1.80 -0.43 0.77; Ru -0.80 1.21 1.40; Ru -2.02 -0.19 -0.60; Ta -0.05 -1.06 -2.09; Ru -0.29 1.86 -1.40; Ta 1.64 2.36 0.18; Ta -1.62 -1.49 1.88; Ta 0.65 -3.04 0.09; Ru 2.77 0.61 -1.42; Ru -1.72 -2.83 -0.86; Ru 2.37 -2.00 -1.49"}, "moving_most_across_the_top": "the guest", "at_the_end": {"neighbours": {"Ru": {"count": 7, "shortest_Å": 2.28, "mean_Å": 2.47}, "Ta": {"count": 3, "shortest_Å": 2.73, "mean_Å": 2.8}}, "charge_e": -0.45, "volume_Å³": 9.7, "moment_μB": 0.0}, "jump_Å": 2.69, "neighbours_left_behind": 4, "other_atoms_that_moved_over_1_Å": [], "band": [[0.0, 0.0], [0.9, 0.15], [1.3, -0.08], [1.4, -0.04], [2.4, -0.2], [3.5, -0.32], [3.6, -0.48], [3.5, -0.48], [3.2, -0.17], [2.7, 0.12], [2.7, -0.39]], "band's_warnings": ["neb_end_point"], "other_bands'_tops_eV": ["0.44"], "moved_with_spin": false, "rise_in_the_cell's_pressure_from_start_to_top_GPa": 0.1, "estimated_change_at_a_relaxed_volume_eV": {"barrier": 0.01}}, "notes_on_the_results": {"doubts": ["At the end, a host atom lies over 1 Å from its place in the hop of the host's own atom."]}}, {"hop": 2, "cell": 1, "between_sites_of": "Ru", "barrier_eV": {"r²SCAN": 0.76, "PBEsol": 0.71, "RPBE": 0.7}, "end_over_start_eV": {"r²SCAN": -0.17, "PBEsol": -0.21, "RPBE": -0.14}, "substitution_energy_eV": {"r²SCAN": 0.38, "PBEsol": 0.32, "RPBE": 0.37}, "binding_to_the_vacancy_eV": {"r²SCAN": 0.0, "PBEsol": -0.04, "RPBE": 0.0}, "activation_over_the_host's_own_atom_eV": {"r²SCAN": 0.03, "PBEsol": 0.17, "RPBE": 0.1}, "barrier_of_the_host's_own_atom_eV": {"r²SCAN": 0.73, "PBEsol": 0.59, "RPBE": 0.6}, "vacancy's_formation_energy_with_no_guest_eV": {"r²SCAN": 1.23, "PBEsol": 1.34, "RPBE": 1.17}, "log10_of_the_hop's_rate_per_s": {"100 °C": {"r²SCAN": 2.7, "PBEsol": 3.3, "RPBE": 3.5, "spread": 0.8}, "400 °C": {"r²SCAN": 7.5, "PBEsol": 7.8, "RPBE": 7.9, "spread": 0.4}}, "in_r²SCAN": {"with_no_vacancy": {"distance_from_the_site_Å": 0.7, "neighbours": {"Ru": {"count": 5, "shortest_Å": 2.23, "mean_Å": 2.31}, "Ta": {"count": 3, "shortest_Å": 2.4, "mean_Å": 2.49}}, "charge_e": -0.55, "volume_Å³": 9.3, "moment_μB": 0.0}, "at_the_start": {"neighbours": {"Ru": {"count": 4, "shortest_Å": 2.17, "mean_Å": 2.21}, "Ta": {"count": 3, "shortest_Å": 2.44, "mean_Å": 2.5}}, "charge_e": -0.53, "volume_Å³": 10.0, "moment_μB": 0.0, "atoms_near": "Ru -0.87 1.92 0.49; Ru 1.92 -1.08 -0.10; Ru -2.07 -0.46 0.71; Ru 0.29 0.04 2.22; Ta -0.25 -2.23 0.96; Ta 1.65 1.77 0.39; Ta -1.63 -0.73 -1.91; Ru 0.38 -2.68 -1.67; Ru 1.79 -0.82 -2.68"}, "at_the_top": {"neighbours": {"Ru": {"count": 4, "shortest_Å": 2.11, "mean_Å": 2.27}, "Ta": {"count": 2, "shortest_Å": 2.41, "mean_Å": 2.52}}, "charge_e": -0.39, "volume_Å³": 10.9, "moment_μB": 0.0, "atoms_near": "Ru 0.08 1.00 1.85; Ru -2.12 0.56 0.56; Ru 0.57 -0.15 -2.27; Ru -0.85 -1.53 1.58; Ta -0.92 -1.89 -1.18; Ta -1.55 1.37 -1.63; Ta 2.56 0.46 1.52; Ru 0.79 2.90 -1.27; Ru -0.97 3.12 0.61"}, "moving_most_across_the_top": "Ru, 3.3 Å from the guest", "at_the_end": {"neighbours": {"Ru": {"count": 5, "shortest_Å": 2.09, "mean_Å": 2.23}, "Ta": {"count": 2, "shortest_Å": 2.5, "mean_Å": 2.62}}, "charge_e": -0.38, "volume_Å³": 9.7, "moment_μB": 0.0}, "jump_Å": 3.0, "neighbours_left_behind": 5, "other_atoms_that_moved_over_1_Å": [], "band": [[0.0, 0.0], [0.2, 0.15], [0.6, 0.1], [1.3, 0.12], [1.6, 0.61], [1.8, 0.55], [1.8], [2.1, 0.4], [2.6, 0.47], [2.8, 0.48], [3.0, -0.22]], "other_bands'_tops_eV": ["0.93"], "moved_with_spin": false, "rise_in_the_cell's_pressure_from_start_to_top_GPa": 0.06, "estimated_change_at_a_relaxed_volume_eV": {"barrier": 0.0}}}, {"hop": 3, "cell": 2, "between_sites_of": "Ru", "doubts": ["Some of these results are doubtful; see the notes after them."], "barrier_eV": {"r²SCAN": 0.66, "PBEsol": 0.61, "RPBE": 0.6}, "end_over_start_eV": {"r²SCAN": 0.08, "PBEsol": 0.06, "RPBE": 0.08}, "substitution_energy_eV": {"r²SCAN": -0.01, "PBEsol": -0.13, "RPBE": -0.02}, "binding_to_the_vacancy_eV": {"r²SCAN": 0.92, "PBEsol": 1.07, "RPBE": 0.9}, "activation_over_the_host's_own_atom_eV": {"r²SCAN": -0.96, "PBEsol": -1.02, "RPBE": -0.86}, "barrier_of_the_host's_own_atom_eV": {"r²SCAN": 0.7, "PBEsol": 0.56, "RPBE": 0.57}, "vacancy's_formation_energy_with_no_guest_eV": {"r²SCAN": 2.41, "PBEsol": 2.62, "RPBE": 2.3}, "log10_of_the_hop's_rate_per_s": {"100 °C": {"r²SCAN": 3.9, "PBEsol": 4.6, "RPBE": 4.8, "spread": 0.9}, "400 °C": {"r²SCAN": 8.2, "PBEsol": 8.6, "RPBE": 8.6, "spread": 0.4}}, "in_r²SCAN": {"with_no_vacancy": {"distance_from_the_site_Å": 0.2, "neighbours": {"Ru": {"count": 8, "shortest_Å": 2.18, "mean_Å": 2.43}, "Ta": {"count": 1, "shortest_Å": 2.59, "mean_Å": 2.59}}, "charge_e": -0.29, "volume_Å³": 8.6, "moment_μB": 0.0}, "at_the_start": {"neighbours": {"Ru": {"count": 7, "shortest_Å": 2.13, "mean_Å": 2.32}, "Ta": {"count": 1, "shortest_Å": 2.62, "mean_Å": 2.62}}, "charge_e": -0.32, "volume_Å³": 8.5, "moment_μB": 0.0, "atoms_near": "Ru 0.48 -0.61 1.99; Ru -1.42 -1.24 -1.16; Ru 0.76 -0.11 -2.11; Ru 2.25 0.28 0.09; Ru -2.10 0.01 1.10; Ru 1.05 -2.14 -0.29; Ru -0.71 2.03 1.45; Ta 0.75 2.38 -0.82; Ta -1.35 -2.72 0.96; Ta -1.58 0.96 -2.93; Ta 1.88 1.90 2.29"}, "at_the_top": {"neighbours": {"Ru": {"count": 4, "shortest_Å": 2.14, "mean_Å": 2.29}, "Ta": {"count": 3, "shortest_Å": 2.44, "mean_Å": 2.54}}, "charge_e": -0.54, "volume_Å³": 9.9, "moment_μB": 0.0, "atoms_near": "Ru -0.36 -2.00 -0.68; Ru -1.13 -0.79 1.70; Ru 0.33 1.28 1.85; Ta 1.77 1.62 -0.42; Ta -0.48 0.36 -2.37; Ru 1.79 -0.88 -1.59; Ta -2.61 -0.60 -0.54; Ru 1.41 -1.31 2.10; Ru -0.36 3.07 0.25; Ru -2.46 1.72 1.37; Ru 3.42 -0.54 0.46; Ru 2.13 -2.87 0.21"}, "moving_most_across_the_top": "the guest", "at_the_end": {"neighbours": {"Ru": {"count": 4, "shortest_Å": 2.26, "mean_Å": 2.29}, "Ta": {"count": 4, "shortest_Å": 2.43, "mean_Å": 2.54}}, "charge_e": -0.78, "volume_Å³": 10.0, "moment_μB": 0.0}, "jump_Å": 2.56, "neighbours_left_behind": 5, "other_atoms_that_moved_over_1_Å": [], "band": [[0.0, 0.0], [0.2, 0.06], [0.4, 0.24], [0.7, 0.47], [1.1, 0.61], [1.4, 0.65], [1.6, 0.62], [1.9, 0.53], [2.2, 0.32], [2.3, 0.22], [2.6, 0.13]], "moved_with_spin": false, "rise_in_the_cell's_pressure_from_start_to_top_GPa": -0.2, "estimated_change_at_a_relaxed_volume_eV": {"barrier": -0.02}}, "notes_on_the_results": {"doubts": ["At the start, a host atom lies over 1 Å from its place in the hop of the host's own atom.", "At the end, a host atom lies over 1 Å from its place in the hop of the host's own atom."]}}, {"hop": 4, "cell": 3, "between_sites_of": "Ru", "doubts": ["Some of these results are doubtful; see the notes after them."], "barrier_eV": {"r²SCAN": 0.85, "PBEsol": 0.88, "RPBE": 0.86}, "end_over_start_eV": {"r²SCAN": 0.42, "PBEsol": 0.45, "RPBE": 0.41}, "substitution_energy_eV": {"r²SCAN": -0.46, "PBEsol": -0.54, "RPBE": -0.43}, "binding_to_the_vacancy_eV": {"r²SCAN": 0.7, "PBEsol": 0.79, "RPBE": 0.67}, "activation_over_the_host's_own_atom_eV": {"r²SCAN": -0.24, "PBEsol": -0.23, "RPBE": -0.15}, "barrier_of_the_host's_own_atom_eV": {"r²SCAN": 0.39, "PBEsol": 0.33, "RPBE": 0.33}, "vacancy's_formation_energy_with_no_guest_eV": {"r²SCAN": 1.48, "PBEsol": 1.52, "RPBE": 1.36}, "log10_of_the_hop's_rate_per_s": {"100 °C": {"r²SCAN": 1.4, "PBEsol": 1.0, "RPBE": 1.3, "spread": 0.4}, "400 °C": {"r²SCAN": 6.8, "PBEsol": 6.6, "RPBE": 6.7, "spread": 0.2}}, "in_r²SCAN": {"with_no_vacancy": {"distance_from_the_site_Å": 0.6, "neighbours": {"Ru": {"count": 5, "shortest_Å": 2.19, "mean_Å": 2.28}, "Ta": {"count": 3, "shortest_Å": 2.47, "mean_Å": 2.55}}, "charge_e": -0.51, "volume_Å³": 8.9, "moment_μB": 0.0}, "at_the_start": {"neighbours": {"Ru": {"count": 4, "shortest_Å": 2.1, "mean_Å": 2.25}, "Ta": {"count": 4, "shortest_Å": 2.34, "mean_Å": 2.53}}, "charge_e": -0.58, "volume_Å³": 8.8, "moment_μB": 0.0, "atoms_near": "Ru 1.93 -0.59 0.57; Ru -1.86 -1.20 0.02; Ru -1.38 1.14 1.40; Ta -1.26 0.93 -1.74; Ru 1.39 0.78 -1.83; Ta 0.72 2.43 0.18; Ta 0.26 -0.46 2.53; Ta 0.75 -1.73 -1.84; Ru 0.10 -2.76 0.45; Ru 2.29 1.65 2.11"}, "at_the_top": {"neighbours": {"Ru": {"count": 5, "shortest_Å": 2.18, "mean_Å": 2.52}, "Ta": {"count": 4, "shortest_Å": 2.45, "mean_Å": 2.63}}, "charge_e": -0.65, "volume_Å³": 11.0, "moment_μB": 0.0, "atoms_near": "Ru -0.11 -0.53 -2.11; Ta -1.39 1.04 1.73; Ru 2.01 -1.17 -0.82; Ru 1.25 -1.57 1.56; Ta -2.33 -0.72 -0.92; Ru 0.46 2.60 0.34; Ta 2.20 1.00 1.14; Ru -1.37 -1.72 1.62; Ta -1.43 2.05 -1.21; Ru 0.16 -3.04 -0.69"}, "moving_most_across_the_top": "the guest", "at_the_end": {"neighbours": {"Ru": {"count": 5, "shortest_Å": 2.13, "mean_Å": 2.25}, "Ta": {"count": 2, "shortest_Å": 2.51, "mean_Å": 2.58}}, "charge_e": -0.44, "volume_Å³": 9.4, "moment_μB": 0.0}, "jump_Å": 3.48, "neighbours_left_behind": 7, "other_atoms_that_moved_over_1_Å": [], "band": [[0.0, 0.0], [0.2, 0.24], [0.7, 0.43], [1.1, 0.45], [1.5, 0.44], [1.6, 0.34], [1.8, 0.23], [2.3, 0.54], [2.8], [3.2, 0.52], [3.5, 0.31]], "other_bands'_tops_eV": ["0.74"], "moved_with_spin": false, "rise_in_the_cell's_pressure_from_start_to_top_GPa": 0.25, "estimated_change_at_a_relaxed_volume_eV": {"barrier": 0.03}}, "notes_on_the_results": {"doubts": ["At the start, a host atom lies over 1 Å from its place in the hop of the host's own atom."]}}], "run_times": ["r²SCAN relaxations and elastic bands in our DFT code, for a hop into a vacancy, 3 runs (99 atoms): 30 to 74 s each on one H200.", "searches for lower electronic states, and single points in r²SCAN, PBEsol and RPBE, in our DFT code, 6 runs (99 to 100 atoms): 44 to 164 s each on one H200.", "a search for paths on the learned potential PET-MAD-S 1.6, 4 runs (99 atoms): 804 to 870 s each on 4 vCPUs (AMD EPYC).", "r²SCAN relaxations and elastic bands in our DFT code, for a hop into a vacancy, 5 runs (99 atoms): 37 to 120 s each on one H100.", "searches for lower electronic states, and single points in r²SCAN, PBEsol and RPBE, in our DFT code, 9 runs (99 to 100 atoms): 46 to 152 s each on one H100.", "r²SCAN relaxations in our DFT code, of a guest on the host's site, 4 runs (100 atoms): 283 to 668 s each on 8 vCPUs (Intel Xeon).", "r²SCAN relaxation of an element's crystal in our DFT code, 2 runs (2 to 12 atoms): 8 to 12 s each on 8 vCPUs (AMD EPYC).", "PBEsol relaxation of an element's crystal in our DFT code, 2 runs (2 to 12 atoms): 7 to 9 s each on 8 vCPUs (AMD EPYC).", "RPBE relaxation of an element's crystal in our DFT code, 2 runs (2 to 12 atoms): 7 to 8 s each on 8 vCPUs (AMD EPYC)."]}